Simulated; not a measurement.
{"formula": "C2H5CuINS", "space_group": "P31c", "property": "surface energy and band edges", "of": {"face": "(1 1 -2 0)", "terminations": ["Cu, with Cu at 0.29 Å and I at 0.59 Å beneath it as cut", "H, with 2 H at 0.35 Å beneath it as cut"]}, "method": {"name": "r²SCAN+rVV10 on a slab, with HSE06 for the band edges that are marked so", "program": "dft", "known_error": "In our tests on ten faces, ionisation energies were on average 0.4 eV off in HSE06 and 0.8 in r²SCAN, and up to 1.1 and 1.7 too low (MgO), and seven faces' affinities 0.3 and 0.4 eV off on average, and up to 0.9 and 1.2; the surface energy is untested."}, "notes": ["The band edges are the crystal's own, and leave out the face's states in the gap, which either side may hold.", "The cut breaks 2.5 Cu–S (2.23 Å) bonds per nm², besides 2.5 H···I (2.67 to 2.74 Å) hydrogen bonds, for the two new faces together.", "The slab's two sides differ, so its energy and stress are their means, and any pair of numbers is in the order of the terminations.", "The slab is bare and stoichiometric. A learned potential (PET-OMat) chose its cut and starting positions, from which r²SCAN+rVV10 relaxed it, with its middle held. A reconstruction may have been missed.", "The values leave out spin–orbit coupling.", "The remaining notes are on the crystal's structure and ground state.", "r²SCAN binds monovalent Cu in halides too weakly against divalent Cu and the metal, by 0.3 to 0.5 eV for each Cu atom in our tests against measurement. So it makes the real CuCl, CuBr and CuI unstable, and halides with less Cu too stable.", "r²SCAN+rVV10 puts Cu's and Ag's filled d levels too high, so such a compound's gap is typically 0.6 to 1.1 eV too narrow, and can close."], "caution": "Some of these results are doubtful; see the notes after them.", "values": {"mean_surface_energy_J_per_m2": 0.26, "ionisation_energy_eV": [5.41, 4.13], "electron_affinity_eV": [3.74, 2.47], "ionisation_energy_hse06_eV": [6.0, 4.67], "electron_affinity_hse06_eV": [3.43, 2.1], "filled_surface_states_above_valence_top_eV": 0.37, "mean_tensile_surface_stress_averaged_over_directions_N_per_m": 0.0, "outer_atoms_move_out_from_slab_middle_A": [{"Cu": -0.66}, {"H": 0.26}]}, "structure": {"cell": {"a": 11.667, "c": 7.95}, "sites": [["N", "6c", 0.0101, 0.2534, 0], ["H", "6c", 0.0737, 0.2379, 0.4873], ["H", "6c", 0.099, 0.2605, -0.0255], ["H", "6c", 0.1181, 0.5596, 0.9544], ["H", "6c", 0.1425, 0.5293, 0.1647], ["H", "6c", 0.2114, 0.4795, 0.9989], ["Cu", "6c", 0.1421, 0.6833, 0.546], ["C", "6c", 0.0025, 0.3598, 1.0303], ["C", "6c", 0.1271, 0.4896, 1.0368], ["S", "6c", 0.1467, 0.4953, 0.5647], ["I", "6c", -0.0133, 0.698, 0.7875]], "relaxed_in": "r²SCAN+rVV10", "starting_structure": "a measured one from the Crystallography Open Database", "slab": {"atoms": 198, "thickness_A": 17.5, "surface_cell": {"a": 7.95, "b": 20.21, "gamma": 90.0}}}, "ground_state": {"method": "r²SCAN+rVV10", "program": "dft", "energy_above_hull_meV_per_atom": 144, "magnetic_order": "none"}, "notes_on_the_results": {"notes": ["Relaxing moves H atoms by up to 1.2 Å, so the values are of a face that has rearranged, and may no longer end as it was cut.", "Another cut of this face, which the learned potential puts about as low or lower, wasn't calculated to the end or failed a check.", "The remaining notes are on the crystal's structure and ground state.", "The crystal's relaxation moved far from the starting structure."]}, "run_times": {"this_property": ["The learned potential PET-OMat, first guess at the structure, which DFT may not use (66 atoms): 35 s on 4 vCPUs (AMD EPYC).", "The learned potential PET-OMat, screening and relaxations of candidate slabs, 10 runs: from 10 s (at most 128 atoms) to 17 min (at most 200 atoms, 1 face) on 16 vCPUs, summing to 63 min.", "r²SCAN+rVV10 single point, 20 runs: from 15 s (66 atoms, 16 k-points) to 6.8 min (198 atoms, 20 k-points, cell with vacuum) on 16 vCPUs, summing to 43 min.", "r²SCAN+rVV10 single point (330 atoms, 15 k-points, cell with vacuum): 15 min on 32 vCPUs (Intel Xeon).", "r²SCAN+rVV10 relaxation in a fixed cell, 4 runs (cell with vacuum): from 74 s (132 atoms, 3 k-points, 12 steps) to 6.2 min (132 atoms, 3 k-points, 26 steps) on 16 vCPUs, summing to 16 min.", "r²SCAN+rVV10 single point with band energies, 2 runs: 16 s (66 atoms, 12 k-points, bands at 1 k-point) and 4.0 min (198 atoms, 3 k-points, bands at 10 k-points, cell with vacuum) on 16 vCPUs (Intel Xeon).", "HSE06 single point (66 atoms, 12 k-points): 48 s on 32 vCPUs (AMD EPYC).", "HSE06 single point (132 atoms, 2 k-points, cell with vacuum): 5.5 min on 16 vCPUs (Intel Xeon).", "Together these used 44 vCPU-hours.", "These runs were for 6 cuts of its faces together."]}}